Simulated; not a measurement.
{"material": "Pt on Ga₂AsP(001)", "family": "semiconductors under one contact", "design": {"semiconductor": "Ga2AsP", "face": "(001)", "contact": "Pt"}, "name": "Pt on Ga₂AsP(001)", "semiconductor": "Ga2AsP", "semiconductor_face": "(001)", "contact": "Pt", "contact_structure": "fcc", "contact_space_group": "Fm-3m", "spin": "none, so any magnetic order is left out", "terminating_element": null, "segregated_element": null, "method": "Periodic cells of alternating semiconductor and contact, each with two interfaces and its own orientation of the contact, which takes the strain. The learned potential PET-MAD chose each cell's endings and arrangement. Our DFT code then relaxed all but the semiconductor's middle in r²SCAN (PAW, 480 eV). A barrier joins r²SCAN's Fermi level to the bulk's HSE06 band edges through the electrostatic potential in that middle, with spin–orbit coupling in the valence edge. It and the interface energy are means of the cell's two interfaces. The interface energy is against the bulk semiconductor and the strained contact, whose strain energy is the learned potential's, at the chemical potentials given, which are in the middle of any range that is left free, and against the pure element for any added atoms. That with no reservoir has each cell at the potentials that favour it least, of those that the two crystals allow with the difference between the two mixed elements held as given. A relaxation has settled once its forces are under 0.12 eV/Å and the next step promises under 0.03 eV, or once they are under 0.35 eV/Å and two steps have gained under 0.03 eV.", "check_against_measurements": {"summary": "The calculated electron barriers were compared with 84 published values, for cleanly laid metals and a few silicides on 16 semiconductors, and their difference between two semiconductors under one contact was 0.42 eV off (root mean square), or 0.38 eV without two partly finished cases. Diamond, SiC, GaN and ZnO were then set aside, as their barriers had been 0.6 to 1.2 eV off in separate checks of changing the contact, and on the other eleven it was 0.30 eV off, against 0.58 eV for predicting none, with barriers that were 0.16 eV too low on average, and nearly 0.4 eV on ZnS, ZnTe and CdTe. The difference between two contacts on one III–V crystal was worse than predicting none, and so was that between two nitrides or other such compounds on Si or Ge. On Ge, counting a later comparison, six of the seven contacts that were calculated under 0.35 eV measure 0.49 to 0.60. The ordered alloys, InAs, GaSb, AlSb, AlP, BP, BAs, BeTe, CdSe, the polar faces of CdS, compound contacts on any of these but Si and Ge, hole barriers, interface energies and the effect of changing the face are unchecked.", "properties": {"electron barrier": {"bar": "missed, with an error in a change of 0.42 eV, against a bar of 0.40 and 1.50 for predicting no change, once two partly finished cases are counted", "least_change_taken_as_resolved": "0.45 eV"}}, "failed": {"a barrier's change between two contacts on one III–V crystal": "an error in a change of 0.22 eV, against a bar of 0.40 and 0.17 for predicting no change", "a barrier's change between two nitrides or other such compounds on Si or Ge": "an error in a change of 0.36 eV, against a bar of 0.40 and 0.26 for predicting no change"}}, "notes": ["arsenic's chemical potential is against its layers as r²SCAN relaxed them, which lie much further apart than in grey arsenic", "every interface is clean and at 0 K; the search lets the outer 3 to 4 Å of each crystal mix, which for a reactive metal can take up most or all of the contact, as that may be only 11 Å thick", "the search is short and can miss the lowest arrangement, and the barriers have no image lowering or band bending", "the k-mesh is shifted to leave out the zone's centre, so states at a band's very edge aren't sampled; a negative barrier means that the Fermi level lies in the band, and its size is rough", "VASP supplied the band edges' small steps from the k-mesh to the true extrema, and the spin–orbit shift", "the two mixed elements' chemical potentials differ as the energies of formation of GaAs and GaP do, or as nearly as the contact allows", "Ga₂AsP is an ordered crystal, which stands for the alloy with equal parts"], "caution": "Some of these results are doubtful; see the notes after them.", "electron_barrier_eV": 1.23, "hole_barrier_eV": 0.58, "hse06_band_gap_eV": 1.81, "interface_energy_J_per_m2": -1.53, "interface_energy_with_no_reservoir_J_per_m2": -1.27, "values_are": "means over the cells", "cells_without_a_result": 0, "barrier_standard_error_eV": 0.1, "barrier_standard_error_is": "from the 0.14 eV by which such a contact's cells usually scatter", "chemical_potentials_against_the_elements_eV": {"Ga": -0.44, "As": -0.44, "P": -0.59, "Pt": 0.0}, "cells": [{"contact_face": "(110)", "contact_strains_percent": [-0.2, -5.9], "area_angstrom2": 61.8, "formula": "As16Ga44P20Pt54", "electron_barrier_eV": 1.19, "hole_barrier_eV": 0.62, "interface_energy_J_per_m2": -1.31, "rough_electron_barriers_at_the_semiconductors_upper_and_lower_faces_from_the_field_in_its_middle_eV": [1.02, 1.35], "k_mesh": [4, 4, 1], "largest_force_eV_per_angstrom": 0.091, "relaxation_settled": true, "thickest_mixed_layer_angstrom": 5.8, "contact_atoms": 54, "contact_atoms_over_3.6_angstrom_from_the_semiconductors": 11, "structure_from_the_learned_potential": {"lattice_angstrom": [[7.861, 0.0, 0.0], [0.0, 7.861, 0.0], [-0.574, -1.859, 40.207]], "species": ["Pt", "Pt", "Pt", "Ga", "Ga", "Pt", "Pt", "Pt", "Pt", "Ga", "Ga", "Pt", "Pt", "Ga", "Pt", "Pt", "Pt", "Ga", "P", "Pt", "P", "Pt", "Pt", "P", "Pt", "P", "Pt", "Pt", "Ga", "Ga", "Ga", "Ga", "As", "As", "As", "As", "Ga", "Ga", "Ga", "Ga", "P", "P", "P", "P", "Ga", "Ga", "Ga", "Ga", "As", "As", "As", "As", "Ga", "Ga", "Ga", "Ga", "P", "P", "P", "P", "Ga", "Ga", "Ga", "Ga", "As", "As", "As", "As", "Ga", "Ga", "Ga", "Ga", "P", "P", "P", "P", "Ga", "Ga", "Ga", "Ga", "As", "As", "As", "As", "Ga", "Ga", "Ga", "Ga", "P", "P", "P", "P", "Pt", "Pt", "Pt", "Pt", "Pt", "Pt", "Pt", "Ga", "Ga", "Ga", "Pt", "Ga", "Pt", "Pt", "Pt", "Pt", "Ga", "Pt", "Ga", "Pt", "Pt", "Pt", "Pt", "Pt", "Pt", "Pt", "Pt", "Pt", "Pt", "Pt", "Pt", "Pt", "Pt", "Pt", "Pt", "Pt", "Pt", "Pt", "Pt", "Pt", "Pt", "Pt"], "cartesian_positions_angstrom": [[3.31, 5.257, -18.584], [3.264, 2.223, -18.564], [7.213, 7.611, -18.258], [0.606, 2.271, -17.897], [4.645, 7.694, -17.882], [5.986, 2.238, -17.658], [0.783, 4.919, -17.595], [2.132, 7.61, -17.591], [5.906, 5.018, -17.528], [3.641, 3.888, -16.579], [7.062, 6.594, -15.916], [3.754, 1.455, -15.923], [4.238, 6.206, -15.684], [6.789, 3.712, -15.636], [1.394, 3.153, -15.544], [1.55, 6.036, -15.272], [6.809, 1.206, -15.273], [1.386, 0.623, -15.265], [3.848, 2.013, -13.723], [5.979, 7.01, -13.573], [4.631, 5.198, -13.58], [3.213, 7.702, -13.535], [-0.024, 4.724, -13.516], [1.884, 3.023, -13.212], [5.683, 3.187, -12.981], [6.919, 1.187, -12.983], [2.519, 5.179, -12.723], [1.187, 1.008, -12.038], [0.193, 6.67, -12.01], [4.042, 3.942, -11.141], [7.409, 3.915, -11.149], [3.385, 0.0, -11.094], [0.163, 1.907, -9.906], [3.901, 5.921, -9.702], [3.939, 1.954, -9.741], [7.724, 5.881, -9.707], [5.99, 1.882, -8.424], [1.887, 5.865, -8.322], [1.977, 2.018, -8.284], [5.839, 5.92, -8.219], [5.9, 0.023, -6.934], [5.91, 3.875, -6.998], [1.952, 7.864, -6.981], [1.959, 3.944, -6.927], [0.0, 0.0, -5.61], [7.861, 3.931, -5.61], [3.93, 7.862, -5.61], [3.93, 3.931, -5.61], [0.0, 1.965, -4.171], [0.0, 5.896, -4.171], [3.93, 1.965, -4.171], [3.93, 5.896, -4.171], [5.896, 1.965, -2.731], [5.896, 5.896, -2.731], [1.965, 1.965, -2.731], [1.965, 5.896, -2.731], [5.896, 0.0, -1.39], [5.896, 3.931, -1.39], [1.965, 7.862, -1.39], [1.965, 3.931, -1.39], [0.0, 0.0, -0.048], [7.861, 3.931, -0.048], [3.93, 7.862, -0.048], [3.93, 3.931, -0.048], [0.0, 1.965, 1.39], [0.0, 5.896, 1.39], [3.93, 1.965, 1.39], [3.93, 5.896, 1.39], [5.896, 1.965, 2.83], [5.896, 5.896, 2.83], [1.965, 1.965, 2.83], [1.965, 5.896, 2.83], [5.896, 0.0, 4.172], [5.896, 3.931, 4.172], [1.965, 7.862, 4.172], [1.965, 3.931, 4.172], [0.0, 0.0, 5.513], [7.861, 3.931, 5.513], [3.93, 7.862, 5.513], [3.93, 3.931, 5.513], [0.248, 1.939, 6.993], [-0.125, 5.899, 6.926], [4.059, 1.982, 6.948], [3.774, 5.898, 6.95], [6.104, 1.907, 8.315], [5.746, 5.926, 8.336], [1.782, 5.822, 8.39], [2.257, 1.939, 8.593], [5.878, 3.919, 9.556], [5.625, 0.006, 9.736], [1.826, 4.099, 10.177], [1.663, 7.311, 10.28], [3.542, 0.729, 10.537], [1.045, 1.872, 10.803], [4.045, 3.81, 10.937], [7.489, 4.337, 11.202], [6.122, 1.901, 11.222], [7.322, 7.166, 11.225], [2.015, 5.713, 11.909], [5.236, 5.792, 12.093], [2.83, 1.875, 12.746], [6.199, 0.232, 13.254], [3.654, 7.356, 13.314], [6.211, 3.47, 13.29], [3.587, 4.162, 13.566], [0.883, 7.457, 13.711], [0.872, 3.913, 13.738], [4.748, 1.819, 14.493], [0.642, 1.762, 14.853], [5.394, 5.755, 14.774], [7.819, 5.722, 15.304], [2.605, 5.758, 15.588], [6.673, 0.225, 15.702], [6.686, 3.375, 15.738], [2.69, 0.491, 15.795], [2.65, 3.144, 15.907], [0.772, 7.061, 17.316], [4.658, 7.043, 17.223], [0.716, 1.82, 17.379], [4.726, 1.817, 17.267], [0.749, 4.45, 17.375], [4.666, 4.462, 17.23], [6.637, 0.518, 18.754], [2.724, 0.514, 18.792], [6.63, 3.123, 18.778], [2.772, 3.15, 18.803], [6.615, 5.755, 18.703], [2.72, 5.756, 18.752], [4.72, 1.834, 20.294], [0.72, 1.827, 20.267], [4.756, 4.46, 20.223], [0.618, 4.44, 20.274], [4.697, 7.075, 20.153], [0.654, 7.024, 20.223]]}, "structure_relaxed_in_r2scan": {"lattice_angstrom": [[7.861, 0.0, 0.0], [0.0, 7.861, 0.0], [-0.576, -1.881, 40.217]], "species": ["Pt", "Pt", "Pt", "Ga", "Ga", "Pt", "Pt", "Pt", "Pt", "Ga", "Ga", "Pt", "Pt", "Ga", "Pt", "Pt", "Pt", "Ga", "P", "Pt", "P", "Pt", "Pt", "P", "Pt", "P", "Pt", "Pt", "Ga", "Ga", "Ga", "Ga", "As", "As", "As", "As", "Ga", "Ga", "Ga", "Ga", "P", "P", "P", "P", "Ga", "Ga", "Ga", "Ga", "As", "As", "As", "As", "Ga", "Ga", "Ga", "Ga", "P", "P", "P", "P", "Ga", "Ga", "Ga", "Ga", "As", "As", "As", "As", "Ga", "Ga", "Ga", "Ga", "P", "P", "P", "P", "Ga", "Ga", "Ga", "Ga", "As", "As", "As", "As", "Ga", "Ga", "Ga", "Ga", "P", "P", "P", "P", "Pt", "Pt", "Pt", "Pt", "Pt", "Pt", "Pt", "Ga", "Ga", "Ga", "Pt", "Ga", "Pt", "Pt", "Pt", "Pt", "Ga", "Pt", "Ga", "Pt", "Pt", "Pt", "Pt", "Pt", "Pt", "Pt", "Pt", "Pt", "Pt", "Pt", "Pt", "Pt", "Pt", "Pt", "Pt", "Pt", "Pt", "Pt", "Pt", "Pt", "Pt", "Pt"], "cartesian_positions_angstrom": [[3.302, 5.24, -18.544], [3.294, 2.256, -18.588], [7.215, 7.653, -18.328], [0.644, 2.234, -17.882], [4.612, 7.736, -17.908], [6.016, 2.264, -17.69], [0.796, 4.898, -17.583], [2.081, 7.639, -17.54], [5.956, 5.028, -17.554], [3.697, 3.842, -16.564], [7.09, 6.64, -16.002], [3.754, 1.43, -15.918], [4.208, 6.172, -15.731], [6.816, 3.71, -15.676], [1.42, 3.184, -15.523], [1.539, 6.077, -15.254], [6.757, 1.215, -15.301], [1.351, 0.666, -15.215], [3.84, 2.003, -13.718], [5.974, 7.01, -13.661], [4.646, 5.202, -13.606], [3.214, 7.678, -13.546], [-0.007, 4.709, -13.525], [1.892, 3.002, -13.212], [5.685, 3.166, -13.001], [6.899, 1.168, -13.003], [2.545, 5.144, -12.741], [1.185, 1.0, -12.065], [0.176, 6.64, -12.017], [4.053, 3.952, -11.126], [7.375, 3.84, -11.143], [3.362, 0.015, -11.086], [0.147, 1.853, -9.879], [3.925, 5.944, -9.697], [3.932, 1.969, -9.716], [7.738, 5.834, -9.716], [5.99, 1.903, -8.4], [1.903, 5.868, -8.323], [1.961, 2.01, -8.273], [5.854, 5.933, -8.211], [5.899, 0.034, -6.925], [5.904, 3.888, -6.983], [1.955, 7.858, -6.969], [1.961, 3.948, -6.927], [0.0, 0.0, -5.61], [7.861, 3.931, -5.61], [3.93, 7.862, -5.61], [3.93, 3.931, -5.61], [0.0, 1.965, -4.171], [0.0, 5.896, -4.171], [3.93, 1.965, -4.171], [3.93, 5.896, -4.171], [5.896, 1.965, -2.731], [5.896, 5.896, -2.731], [1.965, 1.965, -2.731], [1.965, 5.896, -2.731], [5.896, 0.0, -1.39], [5.896, 3.931, -1.39], [1.965, 7.862, -1.39], [1.965, 3.931, -1.39], [0.0, 0.0, -0.048], [7.861, 3.931, -0.048], [3.93, 7.862, -0.048], [3.93, 3.931, -0.048], [0.0, 1.965, 1.39], [0.0, 5.896, 1.39], [3.93, 1.965, 1.39], [3.93, 5.896, 1.39], [5.896, 1.965, 2.83], [5.896, 5.896, 2.83], [1.965, 1.965, 2.83], [1.965, 5.896, 2.83], [5.896, 0.0, 4.172], [5.896, 3.931, 4.172], [1.965, 7.862, 4.172], [1.965, 3.931, 4.172], [0.0, 0.0, 5.513], [7.861, 3.931, 5.513], [3.93, 7.862, 5.513], [3.93, 3.931, 5.513], [0.279, 1.939, 6.999], [-0.101, 5.895, 6.933], [4.108, 1.982, 6.92], [3.765, 5.897, 6.96], [6.133, 1.922, 8.32], [5.76, 5.935, 8.314], [1.786, 5.811, 8.441], [2.345, 1.806, 8.554], [5.872, 3.944, 9.56], [5.656, 0.011, 9.698], [1.823, 4.149, 10.242], [1.615, 7.355, 10.305], [3.574, 0.658, 10.518], [1.1, 1.922, 10.705], [4.031, 3.771, 10.916], [7.448, 4.319, 11.27], [6.155, 1.899, 11.193], [7.286, 7.167, 11.249], [1.928, 5.765, 11.954], [5.23, 5.759, 12.15], [2.871, 1.886, 12.702], [6.177, 0.268, 13.282], [3.639, 7.389, 13.285], [6.172, 3.43, 13.342], [3.516, 4.154, 13.539], [0.848, 7.489, 13.749], [0.828, 3.935, 13.771], [4.711, 1.82, 14.572], [0.653, 1.786, 14.899], [5.338, 5.739, 14.774], [7.767, 5.736, 15.308], [2.553, 5.754, 15.586], [6.646, 0.243, 15.734], [6.661, 3.379, 15.797], [2.675, 0.486, 15.828], [2.649, 3.15, 15.948], [0.749, 7.068, 17.313], [4.637, 7.034, 17.215], [0.699, 1.831, 17.406], [4.714, 1.818, 17.319], [0.735, 4.459, 17.383], [4.646, 4.458, 17.273], [6.649, 0.526, 18.78], [2.712, 0.515, 18.781], [6.622, 3.128, 18.808], [2.731, 3.151, 18.852], [6.601, 5.759, 18.735], [2.713, 5.756, 18.74], [4.726, 1.837, 20.292], [0.727, 1.805, 20.292], [4.717, 4.467, 20.254], [0.616, 4.426, 20.317], [4.704, 7.079, 20.126], [0.701, 7.0, 20.218]]}}, {"contact_face": "(100)", "contact_strains_percent": [-5.9, -5.9], "area_angstrom2": 61.8, "formula": "As16Ga37P20Pt64", "electron_barrier_eV": 1.27, "hole_barrier_eV": 0.54, "interface_energy_J_per_m2": -1.75, "k_mesh": [4, 4, 1], "largest_force_eV_per_angstrom": 0.13, "relaxation_settled": false, "thickest_mixed_layer_angstrom": 6.0, "contact_atoms": 64, "contact_atoms_over_3.6_angstrom_from_the_semiconductors": 16, "structure_from_the_learned_potential": {"lattice_angstrom": [[7.861, 0.0, 0.0], [0.0, 7.861, 0.0], [0.377, -2.527, 40.682]], "species": ["P", "Pt", "Pt", "P", "Pt", "Pt", "Pt", "Pt", "P", "P", "Pt", "Pt", "Ga", "Pt", "Ga", "Pt", "Pt", "Pt", "Ga", "Pt", "Ga", "Pt", "Pt", "Pt", "Pt", "Pt", "As", "As", "As", "As", "Ga", "Ga", "Ga", "Ga", "P", "P", "P", "P", "Ga", "Ga", "Ga", "Ga", "As", "As", "As", "As", "Ga", "Ga", "Ga", "Ga", "P", "P", "P", "P", "Ga", "Ga", "Ga", "Ga", "As", "As", "As", "As", "Ga", "Ga", "Ga", "Ga", "P", "P", "P", "P", "Ga", "Ga", "Ga", "Ga", "As", "As", "As", "As", "Ga", "Ga", "Ga", "Ga", "P", "P", "P", "Pt", "Pt", "P", "Pt", "Pt", "Ga", "Pt", "Pt", "Pt", "Ga", "Ga", "Pt", "Pt", "Pt", "Ga", "Pt", "Pt", "Pt", "Pt", "Pt", "Pt", "Pt", "Pt", "Ga", "Pt", "Pt", "Pt", "Pt", "Pt", "Pt", "Pt", "Pt", "Pt", "Pt", "Pt", "Pt", "Pt", "Pt", "Pt", "Pt", "Pt", "Pt", "Pt", "Pt", "Pt", "Pt", "Pt", "Pt", "Pt", "Pt", "Pt", "Pt"], "cartesian_positions_angstrom": [[4.826, 1.367, -17.071], [2.243, 4.596, -16.418], [0.022, 1.917, -16.608], [6.758, 5.872, -16.218], [4.853, 7.162, -15.877], [2.544, 0.739, -16.163], [-0.015, 7.595, -15.064], [4.874, 4.467, -15.638], [2.106, 6.494, -15.089], [1.698, 2.698, -15.137], [5.669, 1.869, -15.004], [7.639, 4.124, -15.001], [5.702, 7.69, -13.524], [3.319, 2.17, -13.568], [5.68, 4.014, -13.367], [0.626, 5.915, -13.065], [0.512, 2.013, -13.202], [3.566, 6.033, -13.388], [2.087, 0.15, -12.367], [5.872, 1.896, -12.142], [2.076, 4.024, -12.291], [5.986, 5.92, -11.888], [7.753, 0.052, -11.222], [4.222, 3.913, -11.153], [7.719, 3.918, -11.202], [4.19, 7.86, -11.144], [3.938, 5.881, -9.751], [7.838, 1.979, -9.761], [7.817, 5.918, -9.779], [3.942, 1.952, -9.749], [1.951, 1.952, -8.328], [1.944, 5.884, -8.328], [5.895, 1.965, -8.27], [5.885, 5.897, -8.261], [5.898, -0.004, -6.936], [5.899, 3.93, -6.934], [1.962, 7.849, -6.975], [1.961, 3.914, -6.976], [0.0, 0.0, -5.61], [7.861, 3.931, -5.61], [3.93, 7.862, -5.61], [3.93, 3.931, -5.61], [0.0, 1.965, -4.171], [0.0, 5.896, -4.171], [3.93, 1.965, -4.171], [3.93, 5.896, -4.171], [5.896, 1.965, -2.731], [5.896, 5.896, -2.731], [1.965, 1.965, -2.731], [1.965, 5.896, -2.731], [5.896, 0.0, -1.39], [5.896, 3.931, -1.39], [1.965, 7.862, -1.39], [1.965, 3.931, -1.39], [0.0, 0.0, -0.048], [7.861, 3.931, -0.048], [3.93, 7.862, -0.048], [3.93, 3.931, -0.048], [0.0, 1.965, 1.39], [0.0, 5.896, 1.39], [3.93, 1.965, 1.39], [3.93, 5.896, 1.39], [5.896, 1.965, 2.83], [5.896, 5.896, 2.83], [1.965, 1.965, 2.83], [1.965, 5.896, 2.83], [5.896, 0.0, 4.172], [5.896, 3.931, 4.172], [1.965, 7.862, 4.172], [1.965, 3.931, 4.172], [0.0, 0.0, 5.513], [7.861, 3.931, 5.513], [3.93, 7.862, 5.513], [3.93, 3.931, 5.513], [0.02, 1.953, 6.871], [0.044, 5.91, 6.906], [3.869, 2.004, 7.026], [3.883, 5.86, 7.024], [5.96, 2.002, 8.316], [5.944, 5.857, 8.329], [1.894, 5.738, 8.523], [1.826, 2.039, 8.49], [6.695, 3.98, 9.644], [1.883, 7.822, 9.746], [6.028, -0.041, 9.722], [1.179, 3.905, 10.072], [3.962, 0.826, 10.501], [3.2, 3.102, 10.833], [6.447, 1.987, 10.957], [0.06, 7.508, 11.152], [3.676, 6.385, 11.341], [5.164, 4.38, 11.42], [2.377, 3.316, 12.937], [1.691, 6.04, 12.823], [7.008, 5.731, 12.863], [0.872, 1.047, 13.086], [6.199, 0.383, 13.237], [3.301, 0.588, 13.198], [7.361, 3.221, 13.226], [4.814, 2.69, 13.273], [4.536, 5.927, 13.641], [0.132, 7.057, 15.02], [3.668, 4.012, 15.438], [1.063, 4.474, 15.085], [5.855, 2.201, 15.442], [2.774, 6.85, 15.44], [0.732, 1.802, 15.49], [6.295, 4.852, 15.415], [3.341, 1.461, 15.59], [5.445, 7.429, 15.793], [6.744, 0.944, 17.79], [7.146, 6.182, 17.779], [7.572, 3.573, 17.487], [4.047, 0.497, 17.941], [4.524, 5.669, 17.635], [4.979, 3.054, 17.821], [1.394, 0.127, 17.531], [1.868, 5.33, 17.457], [2.3, 2.697, 17.586], [5.304, 7.026, 20.006], [5.951, 4.409, 19.96], [5.749, 1.768, 20.202], [2.691, 6.817, 19.66], [3.32, 4.173, 19.634], [3.084, 1.565, 20.229], [0.068, 7.463, 20.034], [0.683, 4.808, 19.898], [0.502, 2.19, 19.67], [4.172, 5.309, 21.963], [4.572, 2.745, 22.438], [3.628, 0.162, 22.518], [1.612, 6.204, 22.007], [2.053, 3.56, 21.982], [1.093, 1.05, 22.083], [6.824, 5.874, 22.107], [7.285, 3.238, 22.238], [6.319, 0.664, 22.658]]}, "structure_relaxed_in_r2scan": {"lattice_angstrom": [[7.861, 0.0, 0.0], [0.0, 7.861, 0.0], [0.21, -2.487, 40.591]], "species": ["P", "Pt", "Pt", "P", "Pt", "Pt", "Pt", "Pt", "P", "P", "Pt", "Pt", "Ga", "Pt", "Ga", "Pt", "Pt", "Pt", "Ga", "Pt", "Ga", "Pt", "Pt", "Pt", "Pt", "Pt", "As", "As", "As", "As", "Ga", "Ga", "Ga", "Ga", "P", "P", "P", "P", "Ga", "Ga", "Ga", "Ga", "As", "As", "As", "As", "Ga", "Ga", "Ga", "Ga", "P", "P", "P", "P", "Ga", "Ga", "Ga", "Ga", "As", "As", "As", "As", "Ga", "Ga", "Ga", "Ga", "P", "P", "P", "P", "Ga", "Ga", "Ga", "Ga", "As", "As", "As", "As", "Ga", "Ga", "Ga", "Ga", "P", "P", "P", "Pt", "Pt", "P", "Pt", "Pt", "Ga", "Pt", "Pt", "Pt", "Ga", "Ga", "Pt", "Pt", "Pt", "Ga", "Pt", "Pt", "Pt", "Pt", "Pt", "Pt", "Pt", "Pt", "Ga", "Pt", "Pt", "Pt", "Pt", "Pt", "Pt", "Pt", "Pt", "Pt", "Pt", "Pt", "Pt", "Pt", "Pt", "Pt", "Pt", "Pt", "Pt", "Pt", "Pt", "Pt", "Pt", "Pt", "Pt", "Pt", "Pt", "Pt", "Pt"], "cartesian_positions_angstrom": [[5.16, 1.426, -17.113], [2.218, 4.57, -16.372], [-0.05, 1.932, -16.647], [6.714, 5.866, -16.267], [4.872, 7.285, -15.78], [2.408, 0.566, -16.082], [-0.136, 7.588, -15.075], [4.858, 4.547, -15.814], [1.96, 6.4, -15.033], [1.644, 2.627, -15.167], [5.635, 1.956, -14.963], [7.569, 4.108, -15.007], [5.745, 7.718, -13.445], [3.278, 2.139, -13.598], [5.469, 4.088, -13.459], [0.669, 5.898, -13.084], [0.513, 2.003, -13.186], [3.574, 6.067, -13.443], [2.103, 0.157, -12.333], [5.889, 1.984, -12.143], [2.135, 4.012, -12.299], [6.019, 5.878, -11.876], [7.751, 0.058, -11.233], [4.249, 3.917, -11.11], [7.79, 3.908, -11.203], [4.225, 7.87, -11.158], [3.947, 5.902, -9.745], [7.822, 1.971, -9.753], [7.836, 5.918, -9.8], [3.936, 1.944, -9.746], [1.944, 1.963, -8.322], [1.957, 5.897, -8.328], [5.881, 1.964, -8.272], [5.898, 5.898, -8.279], [5.898, -0.0, -6.941], [5.898, 3.932, -6.944], [1.961, 7.861, -6.971], [1.965, 3.931, -6.974], [0.0, 0.0, -5.61], [7.861, 3.931, -5.61], [3.93, 7.862, -5.61], [3.93, 3.931, -5.61], [0.0, 1.965, -4.171], [0.0, 5.896, -4.171], [3.93, 1.965, -4.171], [3.93, 5.896, -4.171], [5.896, 1.965, -2.731], [5.896, 5.896, -2.731], [1.965, 1.965, -2.731], [1.965, 5.896, -2.731], [5.896, 0.0, -1.39], [5.896, 3.931, -1.39], [1.965, 7.862, -1.39], [1.965, 3.931, -1.39], [0.0, 0.0, -0.048], [7.861, 3.931, -0.048], [3.93, 7.862, -0.048], [3.93, 3.931, -0.048], [0.0, 1.965, 1.39], [0.0, 5.896, 1.39], [3.93, 1.965, 1.39], [3.93, 5.896, 1.39], [5.896, 1.965, 2.83], [5.896, 5.896, 2.83], [1.965, 1.965, 2.83], [1.965, 5.896, 2.83], [5.896, 0.0, 4.172], [5.896, 3.931, 4.172], [1.965, 7.862, 4.172], [1.965, 3.931, 4.172], [0.0, 0.0, 5.513], [7.861, 3.931, 5.513], [3.93, 7.862, 5.513], [3.93, 3.931, 5.513], [0.028, 1.975, 6.894], [0.012, 5.892, 6.93], [3.841, 1.99, 6.974], [3.965, 5.854, 7.056], [5.896, 1.788, 8.2], [6.012, 5.777, 8.515], [1.915, 5.778, 8.442], [1.878, 2.111, 8.485], [7.097, 4.252, 10.225], [1.82, 7.876, 9.688], [5.894, -0.03, 9.687], [1.544, 3.942, 10.137], [3.908, 0.437, 10.857], [3.218, 2.738, 11.233], [6.243, 2.199, 10.637], [-0.04, 7.851, 11.101], [3.002, 6.009, 11.176], [4.898, 4.358, 11.348], [2.35, 4.296, 12.898], [1.647, 7.008, 13.056], [7.046, 6.443, 13.356], [0.273, 1.514, 13.125], [5.69, 0.719, 12.897], [2.982, 1.548, 13.24], [7.485, 4.052, 12.567], [5.026, 3.29, 13.574], [4.463, 6.165, 13.385], [0.446, 7.938, 15.382], [3.584, 4.376, 15.397], [0.997, 5.293, 15.137], [6.421, 2.108, 15.214], [3.059, 7.357, 15.415], [1.274, 2.672, 15.105], [6.243, 4.813, 15.209], [3.736, 1.837, 15.714], [5.71, 7.436, 15.549], [7.014, 0.929, 17.669], [7.534, 6.183, 17.543], [7.684, 3.576, 17.255], [4.373, 0.45, 17.831], [4.903, 5.698, 17.542], [5.084, 3.072, 17.493], [1.768, 0.393, 17.713], [2.299, 5.639, 17.46], [2.392, 2.969, 17.654], [5.731, 7.004, 19.784], [6.318, 4.409, 19.653], [5.656, 1.819, 19.886], [3.138, 6.734, 19.83], [3.698, 4.124, 19.737], [3.017, 1.505, 20.066], [0.417, 7.513, 19.888], [1.008, 4.897, 19.691], [0.457, 2.321, 19.633], [4.123, 5.317, 22.167], [4.473, 2.735, 22.167], [3.635, 0.156, 22.565], [1.573, 6.258, 21.968], [1.956, 3.606, 21.89], [1.113, 1.087, 22.033], [6.802, 5.802, 21.955], [7.193, 3.217, 22.123], [6.303, 0.645, 22.201]]}}], "notes_on_the_results": {"notes": ["the relaxation of cell 2 stopped before it had settled, so those values aren't a fully relaxed interface's", "in all of its cells the two crystals have mixed, so the interface isn't abrupt: the barrier there is that of the mixed layer found, and not of the contact's own crystal and face, and the interface energy includes the heat of that reaction, as far as this thin cell and short search let it go", "the search could add or remove atoms at the chemical potentials given, as if from a reservoir, and the interface energy includes what that gained; had the two crystals been their only source, with pure elements left over or the alloy's proportions shifted, the same cells would give −1.27 J/m², or less if those elements reacted in turn", "along (001) this ordered alloy is a stack of pure planes, and the search tried only three of each face's four endings, so which parent compound's layer meets the contact, and a surplus of up to a plane, may come from that limit or from only a slight preference"]}, "run_times": ["structure search with the learned potential PET-MAD, 4 runs (134 to 161 atoms): 428 to 776 s each on 16 vCPUs (AMD EPYC, Intel Xeon).", "r²SCAN relaxation in our DFT code, 2 runs (134 to 137 atoms): 131 to 784 s each on 16 vCPUs (AMD EPYC).", "r²SCAN single point in our DFT code (134 atoms): 1,426 s on 16 vCPUs (AMD EPYC).", "r²SCAN single point in our DFT code (137 atoms): 312 s on 16 vCPUs (AMD EPYC)."]}